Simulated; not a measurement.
{"formula": "Ca4Co2NiC5", "space_group": "C2/m", "property": "magnetic moments under pressure", "method": {"name": "r²SCAN, from cells of slightly less and more volume with the shape and atoms relaxed, at 0 K", "program": "dft", "known_error": "In our tests of r²SCAN on three strongly magnetic metals, the net moment's fall with pressure was within 12% of the measured one in two of them, but three times too small in YFe₂, and in 29 crystals whose d ln m/d ln V was 1 or more, another meta-GGA found no magnetic order in half, and typically differed by a factor of two in the rest."}, "notes": ["The remaining notes are on the crystal's structure and ground state.", "r²SCAN puts the magnetic metals Cr, Fe and Co too low in energy beside many of their compounds, so one that has been made can seem unstable, most of all where that element is among its competing phases.", "r²SCAN can give a metal moments that are too large, or that the real one lacks, and can choose the wrong order."], "caution": "The crystal's structure or ground state is in some doubt; see the notes after the results.", "values": {"log_moment_slope_with_log_volume": 3.01, "hydrostatic_bulk_modulus_GPa": 84.6}, "structure": {"cell": {"a": 11.027, "b": 3.697, "c": 9.854, "beta": 112.33}, "sites": [["Ca", "4i", 0.1004, 0, 0.4002], ["Ca", "4i", 0.256, 0, 0.8362], ["Co", "4i", 0.4592, 0, 0.161], ["Ni", "2a", 0, 0, 0], ["C", "2b", 0, 0.5, 0], ["C", "4i", 0.3281, 0, 0.3882], ["C", "4i", 0.3981, 0, 0.3081]], "relaxed_in": "r²SCAN", "starting_structure": "a calculated one, made by putting other elements into a structure from the Materials Project or the Crystallography Open Database and relaxing it with the learned potential PET-OMat"}, "ground_state": {"method": "r²SCAN", "program": "dft", "energy_above_hull_meV_per_atom": 66, "magnetic_order": "antiferromagnetic", "kind_of_order_is_decided_in_this_method": false}, "notes_on_the_results": {"notes": ["With 2% less and more volume (steps of 0.02 in ln V), and the shape and atoms relaxed, in the same magnetic order, the pressure changes by +1.77 and −1.61 GPa, which is a bulk modulus of 84.6 GPa. Each 1% of volume changes a by 0.26%, b by 0.33% and c by 0.33%, and the angles too.", "The integral of the spin density's size, which is 0.18 μB per atom, changes by −5.01% when squeezed and by +7.04% when stretched, so d ln m/d ln V is 3.01.", "The remaining notes are on the crystal's structure and ground state.", "The magnetic order is undecided, since the lowest states are too close to rank with confidence."]}, "run_times": {"this_property": ["r²SCAN relaxation in a fixed cell, 7 runs (24 atoms, 300 k-points, spin-polarised): from 66 s (2 steps) to 2.4 min (5 steps) on 16 vCPUs (AMD EPYC), summing to 12 min."]}}